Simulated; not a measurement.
{"formula": "Na3MnAs2", "space_group": "Ibam", "property": "magnetocrystalline anisotropy and orbital moments", "method": {"name": "r²SCAN with spin–orbit coupling, in the projected form, by second variation, summed by tetrahedra", "program": "dft", "known_error": "On 20 ferromagnetic metals in our tests, given their measured structures and orders, it had the measured easy direction for 16 and the anisotropy constant within a factor of two for 10, but another order can reverse its sign. r²SCAN has no unique form for spins that can tilt. On 60 random magnets with small cells, in the DFT code but with smearing, older PAW data and coarser k-meshes, the spin–orbit part in its multicollinear form, which we trust less, differed from the projected form's by a median of 21%, and had the other sign for 6. In the projected form, second variation came within 10% of self-consistent runs for 56 of the 58 of those that had both."}, "notes": ["The anisotropy field is 2K/M, the magnetic hardness is √(K/μ₀M²), and the bound on the energy product is for a coercivity as large as that field.", "The anisotropy is for 0 K, and includes the dipolar energy. We haven't tested the orbital moments against measurements.", "The remaining notes are on the crystal's structure and ground state.", "r²SCAN can give a metal moments that are too large, or that the real one lacks, and can choose the wrong order."], "values": {"anisotropy_constant_MJ_per_m3": 1.03, "anisotropy_energy_meV_per_magnetic_atom": 0.92, "easy_axis": "c", "hard_axis": "b", "direction_is_clear_of_the_k_point_error": true, "anisotropy_field_T": 8.0, "magnetic_hardness_parameter": 3.5, "bound_on_the_energy_product_kJ_per_m3": 21, "spin_magnetisation_T": 0.33, "orbital_moments_μB": {"spins along c": {"Mn": 0.021, "As": 0.02}, "spins along a": {"Mn": 0.021, "As": 0.011}}}, "structure": {"cell": {"a": 6.769, "b": 13.741, "c": 6.166}, "sites": [["Na", "4a", 0, 0, 0.25], ["Na", "8j", 0.2053, 0.3155, 0], ["Mn", "4b", 0.5, 0, 0.25], ["As", "8j", 0.2018, 0.6057, 0]], "relaxed_in": "r²SCAN", "starting_structure": "a calculated one from the Alexandria database"}, "ground_state": {"method": "r²SCAN", "program": "dft", "energy_above_hull_meV_per_atom": 68, "magnetic_order": "ferromagnetic"}, "notes_on_the_results": {"notes": ["Spin–orbit coupling is added to the collinear state by second variation. In r²SCAN the spin moments within atomic spheres are Mn 3.86, As −0.10 μB.", "The easiest direction is c. Spins along a cost 0.92 meV per magnetic atom more, and along b, the hardest, 1.14. The barrier between the first two is K = 1.03 MJ/m³, to within about 0.09 from the k-points and how they are summed.", "In meV per magnetic atom, the energy along a less that along c is made of +0.68 from spin–orbit coupling in second variation with smearing, +0.16 from removing the smearing and +0.08 from the dipolar fields between the atoms (without a sample's shape). Half the change in each element's spin–orbit energy is Na +0.00, Mn −0.12, As +0.77. That splits what two elements cause together equally between them, and would add up to the first part if second order were exact.", "Orbital moments are means over a site's atoms, projected on orthogonalised (Löwdin) atomic orbitals, in second variation, and positive where parallel to the atom's spin.", "The dipolar part is summed over the spin density of the run without spin–orbit coupling. It leaves out each atom's field on itself, taking an atom to be all the points that lie nearest to it.", "In its projected form, r²SCAN sees the spin density only along the direction that is being tested, so a tilt of the spins away from that direction has no exchange field.", "The finest k-mesh has 3,456 points. The directions' energies are summed on it by tetrahedra, which have no smearing but converge more slowly with the k-mesh. The density, the spin and orbital moments and the elements' shares have a Gaussian smearing of 0.1 eV. The PAW data and the cutoff, of 528 eV, are the defaults of the DFT code."]}, "run_times": {"this_property": ["r²SCAN single point (12 atoms, 128 k-points, spin-polarised): 27 s on 4 vCPUs (Intel Xeon).", "NumPy and SciPy, dipolar sum over the spin density: 8 s on 4 vCPUs (Intel Xeon).", "r²SCAN single point with force-theorem magnetic anisotropy, continued from the converged state, 3 runs (12 atoms, 128 k-points, spin-polarised): from 75 s to 10 min (3,456-point k-mesh for the non-self-consistent bands) on 4 vCPUs (Intel Xeon), summing to 15 min.", "Together these used 64 vCPU-minutes."]}}